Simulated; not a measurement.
{"formula": "Pu2TeCl2", "space_group": "R-3m", "property": "magnetic ground state among collinear orders", "method": {"name": "r²SCAN+rVV10", "program": "dft", "known_error": "On compounds of Ce, Yb and the actinides in our tests, it told rightly whether a magnet has a net moment or is an antiferromagnet in 29 of 41, and gave moments to 30 of 43 that have no magnetic order."}, "notes": ["The moments are spins alone, and a site's is that within a sphere whose radius is about 0.4 of its atom's shortest bond.", "The values with spin–orbit coupling rest on a further run, with no atom moved and the spins started along c. All the others leave it out. A small change in an actinide's spin doesn't show that the coupling matters little.", "A partly filled 5f shell has several states in r²SCAN, and a calculation can end in one that is up to 0.1 eV per atom above the lowest, with another gap and another ranking of the magnetic orders. In our tests, r²SCAN's volumes for metals with moments on plutonium ran from 6% too small to 10% too large.", "The moments on plutonium are the spins alone, without the orbital moment, which opposes the spin and is usually as large or larger. The real moments on plutonium, and their order, may be quite different, and in many such metals they vanish. With five 5f electrons plutonium's real moment is about 1 μB at most, and with six it is zero, so a larger spin here doesn't mean a larger real moment.", "DFT can miss strong correlation in the 5f bands of plutonium, so the real states at the Fermi level may be quite different.", "Without a U, r²SCAN+rVV10 can turn an insulating oxide or halide with moments into a metal.", "r²SCAN+rVV10 can give a metal moments that are too large, or that the real one lacks, and can choose the wrong order."], "caution": "Some of these results are doubtful; see the notes after them.", "structure": {"cell": {"a": 4.283, "c": 28.2}, "sites": [["Pu", "6c", 0, 0, 0.4019], ["Te", "3a", 0, 0, 0], ["Cl", "6c", 0, 0, 0.2143]], "relaxed_in": "r²SCAN+rVV10", "starting_structure": "a calculated one from the Alexandria database"}, "values": {"magnetic_order": "antiferromagnetic", "kind_of_order_is_decided_in_this_method": false, "net_moment_μB_per_formula_unit": 0.0, "site_moments_μB": {"Pu": [5.24, -5.24]}, "with_spin_orbit": {"sizes_of_spin_moments_μB": {"Pu": 5.06}}, "without_it_on_the_same_k_points": {"sizes_of_spin_moments_μB": {"Pu": 5.24}}, "list_of_orders": [{"order": "parallel spins", "energy_meV_per_magnetic_atom": 0}, {"order": "spins opposed in none of the Pu–Pu pairs at 4.37 Å, none at 4.55 Å, all at 5.36 Å and none at 6.31 Å", "energy_meV_per_magnetic_atom": 1.5}, {"order": "spins opposed in 1/3 of the Pu–Pu pairs at 4.37 Å, 1/3 at 4.55 Å, half at 5.36 Å and 1/3 at 6.31 Å", "energy_meV_per_magnetic_atom": 12.9}, {"order": "spins opposed in 2/3 of the Pu–Pu pairs at 4.37 Å, 1/3 at 4.55 Å, none at 5.36 Å and all at 6.31 Å", "energy_meV_per_magnetic_atom": 33}, {"order": "the ground state's order (spins opposed in none of the Pu–Pu pairs at 4.37 Å, all at 4.55 Å, all at 5.36 Å and all at 6.31 Å)", "energy_meV_per_magnetic_atom": 54}]}, "ground_state": {"method": "r²SCAN+rVV10", "program": "dft", "energy_above_hull_meV_per_atom": 98}, "notes_on_the_results": {"notes": ["By their coarse meshes of k-points, the list's energies can be several meV off.", "The magnetic order is undecided, since the lowest states are too close to rank with confidence. One of them has a net moment of 12.0 μB per formula unit, and the values are for another. Spins are parallel out to 4.28 Å, and opposed in all of the Pu–Pu pairs at 4.59 Å and in all at 5.53 Å. The spins form alternating (001) layers, 3.9 to 5.5 Å apart. The pairs that Te bridges at over 140° are Pu–Te–Pu at 6.28 Å (180°), all opposed.", "This is the lowest state found from 14 collinear starts. The list's distances and energies, per Pu, are from rougher runs with fewer k-points, on the structure relaxed from parallel spins. With the two compared states relaxed and with the full k-points, this state lies 0.2 meV per Pu below parallel spins. The list leaves out further states, from +33 up.", "This order ends lower than in the list, after a relaxation that strains the crystal by up to 2.7%.", "Spin–orbit coupling takes the ground state's density of states at the Fermi level from 0.55 to 1.38 per eV per atom. So large a change may come from a sharp peak, and is then unreliable."]}}